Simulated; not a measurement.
{"formula": "Ni3TeO6", "space_group": "R-3", "property": "a calculation that gave no result", "of": {"calculation": "magnetocrystalline anisotropy", "settings": {"functional": "r2SCAN", "self-consistent": false}}, "method": {"name": "magnetocrystalline anisotropy, for the crystal as relaxed in r²SCAN+U (U = 2.4 eV on Ni)", "program": "dft"}, "notes": ["The remaining notes are on the crystal's structure and ground state.", "In our tests on oxides of divalent Mn or Ni, the gap in r²SCAN with a U was mostly too narrow, by up to 1.8 eV.", "r²SCAN+U can choose the wrong magnetic order, or give one to a crystal that really has none."], "structure": {"cell": {"a": 8.555, "c": 10.311}, "sites": [["Ni", "18f", 0.0446, 0.2644, 0.2088], ["Te", "3a", 0, 0, 0], ["Te", "3b", 0, 0, 0.5], ["O", "18f", 0.0259, 0.1882, 0.8837], ["O", "18f", 0.0302, 0.2026, 0.3989]], "relaxed_in": "r²SCAN+U (U = 2.4 eV on Ni)", "starting_structure": "a calculated one from the Alexandria database"}, "ground_state": {"method": "r²SCAN+U", "program": "dft", "energy_above_hull_meV_per_atom": 39, "magnetic_order": "antiferromagnetic"}, "notes_on_the_results": {"notes": ["The anisotropy is not settled, since the spins' response to spin–orbit coupling comes out unstable. An unstable response may be the method's fault, or the calculated collinear order may be no minimum.", "The remaining notes are on the crystal's structure and ground state.", "The crystal lies 39 meV per atom above another structure of this formula, a measured one (COD 2211031) in space group R3."]}, "run_times": {"this_calculation": ["r²SCAN single point with force-theorem magnetic anisotropy, stopped by an error, 3 runs (20 atoms, 48 k-points, spin-polarised): 63 s to 2.1 min each on 16 vCPUs (AMD EPYC), summing to 4.5 min."]}}